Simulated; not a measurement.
{"material": "amorphous SiO₂/largely crystalline HfO₂ with an oxide layer of Ga", "family": "dipole layers between amorphous silica and largely crystalline hafnia", "design": {"dopant": "Ga", "codopant": null, "share": 50}, "added_cations_1e14_per_cm2": {"Ga": 7.26}, "method": "Learned potentials made this structure. NEP89 quenched the two films, and PET-MAD relaxed them, and then, with every mass set to 25 u, melted the middle of the stack at 5000 K, held it at 3200 K for 4.5 ps, cooled it to 1400 K in 9 ps and then to 100 K, and relaxed it. r²SCAN at 500 eV (PAW, Γ point, dipole correction) then relaxed it for up to 12 steps, towards 0.12 eV/Å. Atoms tagged 0 stayed where the potentials put them, and those tagged 2 moved as one body. The undoped stacks' and crystalline oxides' values were calculated beforehand in the DFT code, with the same PAW files. A threshold shift is the vacuum step of a blank, which is the same stack with a layer of HfO₂, less this stack's.", "check_against_measurements": "This method missed its check: for six elements, differences between mean shifts were 0.32 V off, where 0.25 was allowed and predicting no change gives 0.44. That supports a large change's direction, and not its size. The other quantities are unchecked. No measured shift was compared for Ga.", "limits": "There is no silicon channel, gate metal or fixed charge, and the layer was put at the interface by hand. The potentials have no explicit long-range electrostatics. PET-MAD's energies favour large dipoles more than r²SCAN's do, so it probably exaggerates differences between layers. The slab's free faces can set its gap. The melt's height is fixed by an assumed volume for each oxide, which the added thickness mostly repeats.", "note": "This is one small glass. Its step scatters from glass to glass by 0.6 to 1.2 V, depending on the layer, so only the mean of many is a prediction. A state's shares are as the DFT code divides it among the atoms, and another division would give other shares.", "zero_of_the_shifts": "The blank only adds HfO₂ to HfO₂, which should shift nothing, yet its vacuum step lies 0.26 ± 0.05 V from that of the stack with no layer, for an unknown cause. So the zero of these shifts is unsure by about that much, and those from the blank were mostly more negative than the measured ones.", "threshold_shift_of_all_cells_V": {"mean": 0.137, "standard_error": 0.067, "cells": 128, "mean_from_the_stack_with_no_layer": 0.402}, "r2SCAN": {"vacuum_step_hafnia_less_silica_eV": -2.341, "slab_gap_eV": 3.602, "highest_filled_state_shares": {"Si": 0.02, "O": 0.96, "Hf": 0.0, "Ga": 0.02}, "lowest_empty_state_shares": {"Si": 0.01, "O": 0.57, "Hf": 0.23, "Ga": 0.2}, "threshold_shift_V": 1.074, "largest_force_left_eV_per_angstrom": 0.067, "dopants": {"Ga": {"effective_coordination_number": 3.85, "oxygen_bond_angstrom": 1.857, "share_of_its_oxygens_on_Si": 0.32, "share_of_its_oxygens_on_Hf": 0.64}}, "Si_O_Si_bridges": 43, "oxygens_on_one_Si": 10, "O_O_bonds": 0}, "structure_from_the_learned_potentials": {"cell_angstrom": [10.5, 10.5, 29.0], "elements": "Si O Si O O O O O O Si O O Si O O O Si O O O Si O O O Si O O O O O Si O Si Si Si Si Si Si O O O O O Si Si O O O Si O O Si O Si Si O O Si O Si O O O O Si O O O O O Si O O O O Hf O O O O Hf O O Hf O Hf Hf O O O O O Hf O Hf O Hf O Hf Hf Hf O Hf O Hf O Hf O Hf O O Hf O O Hf O Hf O O O O O O Hf Hf Hf Hf O O O O Hf O O O O O O O O O Hf O O O O Ga O O Ga Ga Ga O O O O O Ga Ga Ga O Ga O O", "tags": "11010110011110111000000011111010111100011100100100101001100110111001000112222112122212121111211211121212221122211211221112111221122222221111221211111111111111111111", "positions_angstrom": [[8.139, 6.281, 12.189], [0.702, 0.243, 14.476], [9.562, 9.841, 6.774], [10.434, 8.638, 12.676], [8.583, 8.67, 6.166], [7.36, 5.258, 13.186], [1.907, 1.486, 12.475], [3.155, 3.699, 8.329], [9.185, 4.072, 6.069], [3.079, 5.466, 11.78], [2.51, 0.454, 10.016], [10.218, 0.341, 11.303], [7.7, 7.955, 9.972], [2.905, 9.26, 8.062], [3.676, 8.742, 10.653], [5.952, 3.489, 10.294], [2.537, 9.396, 9.681], [1.441, 1.63, 7.765], [7.373, 2.01, 6.249], [2.531, 6.176, 7.779], [7.741, 3.559, 6.7], [5.068, 5.57, 8.059], [2.299, 7.861, 5.838], [6.284, 1.317, 8.52], [2.366, 1.744, 10.931], [1.458, 2.79, 10.081], [9.13, 8.596, 10.301], [3.846, 2.309, 11.022], [7.068, 10.366, 12.768], [8.574, 0.166, 7.791], [6.616, 8.885, 12.348], [7.752, 3.458, 8.356], [3.649, 8.446, 12.253], [6.965, 2.518, 9.444], [5.021, 3.215, 11.596], [6.758, 1.298, 13.446], [7.122, 0.737, 7.264], [2.515, 6.272, 6.161], [0.587, 4.054, 7.784], [2.73, 9.522, 13.088], [5.762, 2.332, 12.732], [3.292, 5.595, 10.169], [2.121, 0.061, 5.861], [1.067, 1.28, 6.196], [2.094, 0.399, 13.656], [4.037, 5.784, 5.684], [10.129, 0.573, 5.861], [1.136, 8.811, 10.262], [3.575, 5.255, 8.613], [0.416, 9.106, 7.286], [9.226, 6.586, 14.953], [7.108, 8.424, 6.865], [9.726, 5.949, 12.249], [5.492, 5.781, 6.498], [1.964, 9.177, 6.736], [6.561, 8.809, 10.743], [5.134, 8.583, 12.907], [1.657, 3.068, 8.501], [7.347, 8.009, 8.424], [0.067, 4.561, 12.557], [7.665, 6.445, 10.637], [6.373, 9.893, 6.706], [3.157, 6.928, 12.476], [1.651, 4.846, 12.244], [10.337, 9.245, 11.172], [0.985, 2.749, 5.487], [1.237, 5.369, 5.613], [7.858, 1.741, 10.49], [6.233, 7.219, 6.232], [6.572, 4.59, 6.172], [0.334, 4.105, 6.184], [7.768, 7.803, 12.856], [8.96, 9.332, 15.72], [2.463, 8.195, 21.693], [0.7, 3.261, 23.508], [4.212, 7.081, 21.98], [5.958, 5.674, 21.494], [6.4, 3.977, 18.44], [2.642, 7.255, 17.719], [7.716, 0.454, 23.445], [4.432, 8.195, 18.045], [4.208, 3.265, 23.506], [0.707, 0.452, 23.451], [4.206, 1.83, 21.981], [6.702, 7.362, 15.542], [0.712, 7.078, 21.986], [7.556, 8.302, 16.972], [7.704, 3.264, 23.504], [5.941, 9.618, 17.351], [6.115, 0.945, 14.893], [9.268, 0.989, 17.991], [7.756, 9.423, 19.181], [9.455, 4.414, 23.081], [0.575, 5.4, 17.687], [5.933, 5.682, 19.417], [2.451, 0.418, 21.496], [9.526, 10.345, 19.558], [2.236, 3.735, 18.596], [7.851, 2.652, 17.757], [2.454, 4.413, 23.081], [2.291, 0.203, 19.354], [5.956, 2.946, 21.686], [2.407, 5.743, 19.155], [4.205, 5.705, 23.447], [0.702, 1.828, 21.979], [4.218, 8.513, 23.508], [4.76, 0.533, 16.228], [0.775, 9.472, 19.765], [5.957, 4.415, 23.075], [7.712, 8.514, 23.506], [5.963, 8.198, 21.684], [9.531, 5.794, 19.232], [8.254, 2.009, 13.378], [9.455, 5.674, 21.5], [4.356, 2.977, 18.373], [0.758, 1.629, 19.71], [9.465, 9.666, 23.077], [9.466, 8.196, 21.692], [1.062, 10.085, 17.315], [0.858, 7.736, 15.471], [9.347, 3.763, 18.7], [0.717, 8.511, 23.513], [4.3, 1.643, 19.896], [6.114, 0.23, 19.358], [10.113, 0.52, 16.138], [7.708, 1.83, 21.975], [5.965, 9.663, 23.076], [6.067, 7.062, 17.981], [9.07, 7.094, 17.69], [5.96, 0.421, 21.494], [7.703, 5.706, 23.453], [7.712, 7.081, 21.98], [4.209, 0.454, 23.449], [2.453, 2.942, 21.696], [9.461, 0.421, 21.49], [2.448, 5.67, 21.498], [0.755, 2.348, 16.599], [7.59, 1.597, 19.791], [4.163, 9.672, 19.333], [4.188, 4.639, 19.459], [0.706, 5.703, 23.458], [2.464, 9.663, 23.081], [5.949, 1.556, 17.729], [9.454, 2.948, 21.688], [4.096, 3.052, 16.343], [7.76, 6.465, 19.912], [8.788, 3.314, 14.649], [4.183, 6.994, 19.794], [3.11, 1.021, 14.834], [1.943, 8.668, 16.557], [2.488, 2.241, 16.152], [9.231, 1.808, 11.61], [4.341, 4.538, 12.259], [3.695, 9.21, 16.338], [7.755, 4.284, 15.882], [9.952, 3.432, 11.624], [0.717, 6.6, 19.92], [9.839, 8.244, 14.298], [10.373, 6.414, 16.373], [0.566, 3.001, 18.36], [8.684, 1.994, 15.965], [7.464, 5.846, 14.931], [10.345, 4.096, 14.125], [3.18, 1.163, 17.659]]}, "structure_after_r2SCAN": {"cell_angstrom": [10.5, 10.5, 29.0], "elements": "Si O Si O O O O O O Si O O Si O O O Si O O O Si O O O Si O O O O O Si O Si Si Si Si Si Si O O O O O Si Si O O O Si O O Si O Si Si O O Si O Si O O O O Si O O O O O Si O O O O Hf O O O O Hf O O Hf O Hf Hf O O O O O Hf O Hf O Hf O Hf Hf Hf O Hf O Hf O Hf O Hf O O Hf O O Hf O Hf O O O O O O Hf Hf Hf Hf O O O O Hf O O O O O O O O O Hf O O O O Ga O O Ga Ga Ga O O O O O Ga Ga Ga O Ga O O", "tags": "11010110011110111000000011111010111100011100100100101001100110111001000112222112122212121111211211121212221122211211221112111221122222221111221211111111111111111111", "positions_angstrom": [[8.414, 6.359, 12.143], [1.058, 0.274, 14.468], [9.562, 9.841, 6.774], [10.543, 8.857, 12.608], [8.583, 8.67, 6.166], [7.77, 5.287, 13.222], [2.06, 1.537, 12.433], [3.155, 3.699, 8.329], [9.185, 4.072, 6.069], [3.258, 5.526, 11.775], [2.781, 0.511, 10.017], [10.368, 0.499, 11.137], [7.831, 7.993, 9.935], [2.905, 9.26, 8.062], [3.812, 8.748, 10.614], [6.045, 3.537, 10.268], [2.672, 9.452, 9.672], [1.441, 1.63, 7.765], [7.373, 2.01, 6.249], [2.531, 6.176, 7.779], [7.741, 3.559, 6.7], [5.068, 5.57, 8.059], [2.299, 7.861, 5.838], [6.284, 1.317, 8.52], [2.47, 1.804, 10.884], [1.442, 2.751, 10.067], [9.244, 8.704, 10.226], [3.841, 2.586, 10.967], [7.251, 10.395, 12.725], [8.574, 0.166, 7.791], [6.795, 8.909, 12.321], [7.752, 3.458, 8.356], [3.841, 8.482, 12.214], [6.991, 2.51, 9.424], [5.118, 3.304, 11.563], [6.944, 1.372, 13.293], [7.122, 0.737, 7.264], [2.515, 6.272, 6.161], [0.587, 4.054, 7.784], [3.003, 9.615, 13.048], [5.817, 2.297, 12.616], [3.393, 5.634, 10.167], [2.121, 0.061, 5.861], [1.067, 1.28, 6.196], [2.406, 0.5, 13.609], [4.037, 5.784, 5.684], [10.129, 0.573, 5.861], [1.26, 8.923, 10.244], [3.575, 5.255, 8.613], [0.416, 9.106, 7.286], [9.624, 6.773, 14.853], [7.108, 8.424, 6.865], [10.018, 6.109, 12.152], [5.492, 5.781, 6.498], [1.964, 9.177, 6.736], [6.694, 8.826, 10.725], [5.322, 8.575, 12.88], [1.657, 3.068, 8.501], [7.347, 8.009, 8.424], [0.26, 4.667, 12.448], [7.882, 6.485, 10.61], [6.373, 9.893, 6.706], [3.287, 6.988, 12.479], [1.864, 4.834, 12.213], [10.444, 9.396, 11.084], [0.985, 2.749, 5.487], [1.237, 5.369, 5.613], [7.923, 1.746, 10.448], [6.233, 7.219, 6.232], [6.572, 4.59, 6.172], [0.334, 4.105, 6.184], [7.94, 7.829, 12.809], [9.333, 9.57, 15.69], [2.886, 8.423, 21.548], [1.123, 3.489, 23.363], [4.635, 7.309, 21.834], [6.38, 5.902, 21.349], [6.781, 4.227, 18.304], [3.008, 7.51, 17.629], [8.139, 0.682, 23.3], [4.81, 8.42, 17.941], [4.631, 3.493, 23.361], [1.129, 0.68, 23.306], [4.628, 2.058, 21.836], [7.12, 7.61, 15.482], [1.135, 7.306, 21.841], [7.962, 8.556, 16.932], [8.127, 3.492, 23.359], [6.302, 9.85, 17.26], [6.419, 1.11, 14.799], [9.686, 1.375, 17.861], [8.234, 9.71, 18.962], [9.877, 4.642, 22.936], [1.011, 5.609, 17.567], [6.34, 5.92, 19.281], [2.873, 0.646, 21.351], [9.997, 10.656, 19.386], [2.604, 3.947, 18.534], [8.221, 2.957, 17.529], [2.877, 4.641, 22.936], [2.702, 0.446, 19.213], [6.379, 3.174, 21.541], [2.798, 5.965, 19.02], [4.627, 5.933, 23.302], [1.125, 2.056, 21.834], [4.641, 8.741, 23.363], [5.102, 0.706, 16.141], [1.201, 9.728, 19.702], [6.38, 4.643, 22.93], [8.134, 8.742, 23.361], [6.385, 8.426, 21.539], [9.939, 6.023, 19.109], [8.383, 2.158, 13.186], [9.878, 5.902, 21.355], [4.751, 3.24, 18.206], [1.146, 1.864, 19.568], [9.888, 9.894, 22.932], [9.888, 8.424, 21.547], [1.39, 10.344, 17.284], [1.226, 7.968, 15.397], [9.731, 4.026, 18.535], [1.14, 8.738, 23.368], [4.735, 1.896, 19.742], [6.528, 0.508, 19.208], [10.447, 0.809, 16.03], [8.13, 2.058, 21.83], [6.388, 9.891, 22.931], [6.463, 7.312, 17.88], [9.478, 7.296, 17.562], [6.382, 0.649, 21.349], [8.126, 5.934, 23.308], [8.135, 7.309, 21.835], [4.631, 0.682, 23.304], [2.876, 3.17, 21.551], [9.883, 0.648, 21.344], [2.871, 5.898, 21.353], [1.146, 2.59, 16.43], [7.987, 1.837, 19.667], [4.537, 9.918, 19.207], [4.585, 4.901, 19.286], [1.129, 5.931, 23.313], [2.886, 9.891, 22.936], [6.34, 1.81, 17.569], [9.877, 3.176, 21.542], [4.418, 3.409, 16.214], [8.175, 6.709, 19.776], [8.908, 3.504, 14.407], [4.594, 7.236, 19.674], [3.447, 1.212, 14.711], [2.269, 8.925, 16.499], [2.879, 2.509, 15.976], [9.383, 1.968, 11.425], [4.564, 4.666, 12.272], [4.029, 9.428, 16.244], [8.09, 4.469, 15.844], [10.014, 3.63, 11.494], [1.123, 6.842, 19.784], [10.204, 8.493, 14.29], [10.775, 6.608, 16.263], [0.94, 3.248, 18.189], [8.979, 2.176, 15.746], [7.852, 6.077, 14.914], [10.538, 4.176, 13.993], [3.575, 1.429, 17.501]]}, "run_times": ["melt and quench of 2 cells with the learned potential PET-MAD, 64 runs (164 atoms): 2,658 to 6,344 s each on 4 vCPUs (AMD EPYC, Intel Xeon).", "r²SCAN relaxation, 128 runs (164 atoms): 89 to 1,094 s each on 16 vCPUs (AMD EPYC, Intel Xeon).", "HSE06 single point, 4 runs (164 atoms): 358 to 728 s each on 16 vCPUs (AMD EPYC, Intel Xeon)."]}